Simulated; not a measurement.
{"formula": "Ag3(PO4)2", "space_group": "P2_1/c", "property": "band gap and magnetic moments under pressure", "method": {"name": "r²SCAN, from cells of slightly less and more volume with the shape and atoms relaxed, at 0 K", "program": "dft", "known_error": "In our tests of r²SCAN on nine mostly stiff crystals without moments, the gap's dE/d ln V was on average 1.0 eV from the measured one and its dE/dP 7 meV per GPa, though a soft crystal's error per GPa can be many times that, and those tests say nothing of a magnet's slopes."}, "notes": ["The remaining notes are on the crystal's structure and ground state.", "r²SCAN can choose the wrong magnetic order, or give one to a crystal that really has none."], "caution": "The crystal's structure or ground state is in some doubt; see the notes after the results.", "structure": {"cell": {"a": 5.083, "b": 9.978, "c": 8.27, "beta": 125.44}, "sites": [["Ag", "2a", 0, 0, 0], ["Ag", "4e", 0.2066, 0.1259, 0.6553], ["P", "4e", 0.3386, 0.6773, 0.3435], ["O", "4e", 0.0954, 0.5831, 0.1691], ["O", "4e", 0.2257, 0.6798, 0.8095], ["O", "4e", 0.3249, 0.1725, 0.1241], ["O", "4e", 0.3813, 0.6154, 0.5307]], "relaxed_in": "r²SCAN", "starting_structure": "a guess, made by putting other elements into another crystal's structure, and relaxing or resizing it with learned potentials"}, "values": {"gap_slope_with_pressure_meV_per_GPa": 35.8, "gap_slope_with_log_volume_eV": -2.74, "least_direct_gap_slope_with_log_volume_eV": -2.86, "log_moment_slope_with_log_volume": -1.06, "hydrostatic_bulk_modulus_GPa": 76.5}, "ground_state": {"method": "r²SCAN", "program": "dft", "energy_above_hull_meV_per_atom": 21, "band_gap_eV": 0.23, "magnetic_order": "antiferromagnetic"}, "notes_on_the_results": {"notes": ["With 1% less and more volume (steps of 0.01 in ln V), and the shape and atoms relaxed, in the same magnetic order, the pressure changes by +0.79 and −0.74 GPa, which is a bulk modulus of 76.5 GPa. Each 1% of volume changes a by 0.30%, b by 0.35% and c by 0.37%, and the angles too.", "The r²SCAN gap changes by +27 meV when squeezed and by −28 meV when stretched, so dE/d ln V is −2.74 eV and dE/dP is 35.8 meV per GPa.", "The least direct gap changes by +28 meV when squeezed and by −29 meV when stretched, so its dE/d ln V is −2.86 eV and its dE/dP is 37.4 meV per GPa.", "The integral of the spin density's size, which is 0.15 μB per atom, changes by +1.00% when squeezed and by −1.12% when stretched, so d ln m/d ln V is −1.06.", "The remaining notes are on the crystal's structure and ground state.", "Without a U, the gap in r²SCAN of a compound with moments on an open d shell can be several times too narrow."]}, "run_times": {"this_property": ["r²SCAN relaxation in a fixed cell, 9 runs (52 atoms, 60 k-points, spin-polarised): from 36 s (1 step) to 1.8 min (6 steps) on 16 vCPUs (AMD EPYC), summing to 11 min.", "r²SCAN single point with band energies, 3 runs (52 atoms, 60 k-points, spin-polarised): from 93 s (bands at 77 k-points) to 1.9 min (bands at 100 k-points) on 16 vCPUs (AMD EPYC), summing to 5.1 min.", "Together these used 4.2 vCPU-hours."]}}